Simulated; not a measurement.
{"series": "A metal's adatom takes a ligand from the terrace and desorbs (the metal and its face: Ru on RuAl(110); the element that it takes: Cl; the atoms of that element that it already has: 2; its other ligands, which are O atoms: 0)", "what_changes": "the atoms of that element on the cell's terrace", "about": "These values are gathered from the members' own records, and the series may have further members that aren't given here. A pair of members is compared in the methods that have both. The methods disagree on it if two put it in opposite orders, each by more than any stated margin, and it's otherwise too close to tell if one is within that margin. Signs are counted likewise. A percentage is null where the mean size is within the margin. Agreement between methods doesn't show that they're right.", "quantities": [{"quantity": "the barrier to the ligand's uptake, from the lowest earlier minimum, in eV"}, {"quantity": "the reaction energy of the ligand's uptake, to the lowest adsorbed product found, in eV", "methods_and_checks": ["Plane-wave PAW DFT on slabs in the DFT code, with no zero-point terms. A learned potential proposed the structures, r²SCAN+rVV10 converged them, and any other method is a single point on those. This sort of step hasn't been checked against measurements. In a related check of 14 measured bonds of H, O, Cl and I atoms to metals, r²SCAN+rVV10 overbound by a mean 12% (28% in the four with a halogen), where RPBE erred by 5%. RPBE has no dispersion term, so can put a state that dispersion binds, as it does a large adsorbed molecule, far too high. The methods' agreement is therefore also counted without it."]}, {"quantity": "the desorption energy of the lowest adsorbed product found, in eV", "methods_and_checks": ["Plane-wave PAW DFT on slabs in the DFT code, with no zero-point terms. A learned potential proposed the structures, r²SCAN+rVV10 converged them, and any other method is a single point on those. This sort of step hasn't been checked against measurements. In a related check of 14 measured bonds of H, O, Cl and I atoms to metals, r²SCAN+rVV10 overbound by a mean 12% (28% in the four with a halogen), where RPBE erred by 5%. RPBE has no dispersion term, so can put a state that dispersion binds, as it does a large adsorbed molecule, far too high. The methods' agreement is therefore also counted without it."], "agreement": {"margin": 0.03, "all methods but RPBE": {"on_each_pair's_order": {"agree": 3, "disagree": 0}}, "all methods": {"on_each_pair's_order": {"agree": 3, "disagree": 0}}, "rev-vdW-DF2 against r²SCAN+rVV10": {"on_each_pair's_order": {"agree": 3, "disagree": 0}, "mean_difference": -0.0933, "mean_absolute_difference_as_percent_of_the_mean_size": 2.0}, "RPBE against r²SCAN+rVV10": {"on_each_pair's_order": {"agree": 3, "disagree": 0}, "mean_difference": -2.01, "mean_absolute_difference_as_percent_of_the_mean_size": 42.0}}}, {"quantity": "the reaction energy, to the product in the gas, in eV", "methods_and_checks": ["Plane-wave PAW DFT on slabs in the DFT code, with no zero-point terms. A learned potential proposed the structures, r²SCAN+rVV10 converged them, and any other method is a single point on those. This sort of step hasn't been checked against measurements. In a related check of 14 measured bonds of H, O, Cl and I atoms to metals, r²SCAN+rVV10 overbound by a mean 12% (28% in the four with a halogen), where RPBE erred by 5%. RPBE has no dispersion term, so can put a state that dispersion binds, as it does a large adsorbed molecule, far too high. The methods' agreement is therefore also counted without it."], "agreement": {"margin": 0.03, "all methods but RPBE": {"on_each_pair's_order": {"agree": 2, "disagree": 0, "too_close_to_tell": 1}}, "all methods": {"on_each_pair's_order": {"agree": 2, "disagree": 0, "too_close_to_tell": 1}}, "rev-vdW-DF2 against r²SCAN+rVV10": {"on_each_pair's_order": {"agree": 2, "disagree": 0, "too_close_to_tell": 1}, "mean_difference": -0.213, "mean_absolute_difference_as_percent_of_the_mean_size": 4.1}, "RPBE against r²SCAN+rVV10": {"on_each_pair's_order": {"agree": 2, "disagree": 0, "too_close_to_tell": 1}, "mean_difference": -2.11, "mean_absolute_difference_as_percent_of_the_mean_size": 40.3}}}]}